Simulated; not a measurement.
{"formula": "BaY2O4", "space_group": "Pnma", "property": "Seebeck coefficient against doping and temperature", "of": {"carriers": "holes"}, "method": {"name": "Boltzmann equation at a constant relaxation time, on HSE06's bands with spin–orbit coupling, as our own script fitted them to its levels and r²SCAN's", "program": "The DFT code and BoltzTraP2 26.3.1", "known_error": "In our only tests with gaps over 1 eV in r²SCAN, on three oxides and TiCoSb, whose gaps reach 2.2 eV, it fell short of all 14 measured coefficients, typically by a third. Our checks add no k-points between the lines that a note describes, so a value can occasionally be off by several times what they show, above all where many bands cross near an edge, as in a supercell."}, "notes": ["Each mass is that of one parabolic band with as many holes and the same conductivity or Seebeck coefficient.", "The values without an axis are for grains of all orientations side by side.", "While one sign of carrier conducts, the coefficient depends on how the relaxation time changes with energy, and not on its length. The second set of values has scattering in proportion to the density of states, which in doped crystals missed measurements by more, nearly always falling short, and sometimes had the wrong sign.", "Doping only moves the Fermi level in the static crystal's bands, which is crude at 10²¹ per cm³. Phonon drag and polarons are left out, and whether the crystal can be so doped or so heated isn't calculated.", "The remaining notes are on the crystal's structure and ground state.", "The gap in r²SCAN is typically 20 to 30% too narrow, by our tests."], "caution": "Some of these results are doubtful; see the notes after them.", "values": {"net_doping_per_cm3": [1e+18, 1e+19, 1e+20, 1e+21], "seebeck_coefficient_microvolt_per_K": {"300 K": [675, 477, 283, 112], "600 K": [767, 569, 371, 182], "900 K": [817, 618, 420, 226]}, "seebeck_coefficient_with_scattering_by_density_of_states_microvolt_per_K": {"300 K": [591, 394, 205, 57], "600 K": [700, 502, 305, 121], "900 K": [759, 560, 362, 170]}, "seebeck_coefficient_by_axis_microvolt_per_K": {"a": {"300 K": [684, 486, 290, 115], "600 K": [762, 564, 366, 173], "900 K": [803, 605, 407, 210]}, "b": {"300 K": [684, 486, 294, 130], "600 K": [786, 587, 390, 201], "900 K": [832, 633, 435, 240]}, "c": {"300 K": [659, 462, 268, 90], "600 K": [748, 550, 353, 164], "900 K": [808, 609, 412, 220]}}, "conductivity_over_relaxation_time_1e18_per_ohm_m_s": {"300 K": [0.0093, 0.093, 0.9, 7.0], "600 K": [0.0058, 0.058, 0.57, 4.9], "900 K": [0.004, 0.04, 0.4, 3.6]}, "conductivity_over_relaxation_time_by_axis_1e18_per_ohm_m_s": {"a": {"300 K": [0.0079, 0.079, 0.77, 6.2], "600 K": [0.005, 0.05, 0.49, 4.3], "900 K": [0.0033, 0.033, 0.33, 3.0]}, "b": {"300 K": [0.0098, 0.097, 0.94, 7.9], "600 K": [0.0069, 0.069, 0.68, 6.2], "900 K": [0.0052, 0.052, 0.51, 4.8]}, "c": {"300 K": [0.01, 0.1, 0.97, 6.9], "600 K": [0.0055, 0.055, 0.53, 4.4], "900 K": [0.0036, 0.036, 0.35, 3.1]}}, "fermi_level_below_the_valence_band_top_eV": {"300 K": [-0.14, -0.08, -0.01, 0.07], "600 K": [-0.35, -0.23, -0.11, 0.03], "900 K": [-0.58, -0.4, -0.22, -0.04]}, "conductivity_mass_in_electron_masses": {"300 K": [3.0, 3.0, 3.1, 4.0], "600 K": [4.9, 4.9, 5.0, 5.7], "900 K": [7.0, 7.0, 7.1, 7.8]}, "seebeck_mass_in_electron_masses": {"300 K": [4.1, 4.1, 4.1, 4.1], "600 K": [4.2, 4.2, 4.2, 4.1], "900 K": [4.1, 4.1, 4.1, 4.0]}, "highest_power_factor_over_relaxation_time_1e10_W_per_m_K2_s": {"300 K": 10, "600 K": 16, "900 K": 19}, "doping_at_that_power_factor_per_cm3": {"300 K": 5e+20, "600 K": 1e+21, "900 K": 1e+21}, "seebeck_coefficient_at_that_power_factor_microvolt_per_K": {"300 K": 164, "600 K": 182, "900 K": 226}, "gap_of_these_bands_eV": 4.83}, "structure": {"cell": {"a": 10.412, "b": 3.455, "c": 12.127}, "sites": [["Ba", "4c", 0.2468, 0.25, 0.1491], ["Y", "4c", 0.0735, 0.25, 0.3889], ["Y", "4c", 0.078, 0.25, 0.8911], ["O", "4c", 0.0709, 0.25, 0.5742], ["O", "4c", 0.2906, 0.25, 0.8405], ["O", "4c", 0.384, 0.25, 0.5183], ["O", "4c", 0.4813, 0.25, 0.283]], "relaxed_in": "r²SCAN", "starting_structure": "a calculated one from the Materials Project"}, "ground_state": {"method": "r²SCAN", "program": "dft", "energy_above_hull_meV_per_atom": 0, "magnetic_order": "none"}, "notes_on_the_results": {"notes": ["The bands are r²SCAN's, corrected by a fit to HSE06's own levels at 38 k-points. Near the edges the fit misses a point that is left out of it by about 3 meV, on average.", "The bands have a gap of 4.83 eV, against a gap of 3.86 eV in r²SCAN with spin–orbit coupling.", "The sums count the calculated bands' states within 1.2 eV of the band edges, with BoltzTraP2's limit on the Fermi function's argument (fd._FD_XMAX) set to 60. For the second set, our script finds the mean squared velocity at each energy in bins of 0.005 meV, on up to eight randomly shifted k-meshes.", "BoltzTraP2 interpolated the bands from 224 k-points that symmetry leaves distinct, and misses further points near the edges by about 1 meV. The crystal's lattice planes lie up to 12.1 Å apart, so each k-point near a band edge was put on a line of 12 across the zone, at right angles to those planes. As a check, the sums were repeated with lines of half as many, and with a Fourier series that is smoother from one line to the next, each time with other random shifts. That changes the given tables of Seebeck coefficients and conductivities by 5% or less, with a coefficient's size taken as at least 86 μV/K and at most 500.", "The highest power factor is sought among the dopings of 10¹⁷ to 10²¹ per cm³ that give the coefficient the carriers' own sign, and leave the Fermi level within 0.5 eV of the gap. At 600 and 900 K it is still rising at one of those limits.", "The remaining notes are on the crystal's structure and ground state.", "Learned potentials relaxed some other structures of this formula and put them higher, and DFT didn't calculate them, so one may still be lower."]}, "run_times": {"this_property": ["r²SCAN+SOC single point with band energies, 6 runs (28 atoms, 24 k-points): from 28 s (bands at 8 k-points) to 3.0 min (bands at 66 k-points) on 16 vCPUs, summing to 8.9 min.", "Gaussian-process model of a hybrid's correction to the bands, 3 runs: 1 to 2 s each on 4 vCPUs (Intel Xeon), summing to 4 s.", "HSE06+SOC single point with band energies, 5 runs (28 atoms, 12 k-points, bands at 6 k-points, light settings): 2.0 to 2.6 min each on 32 vCPUs (AMD EPYC), summing to 12 min.", "BoltzTraP2, band interpolation and Boltzmann transport, 3 runs (28 atoms, 28 bands): from 20 s (224 irreducible k-points) to 25 s (164 irreducible k-points) on 4 vCPUs (AMD EPYC), summing to 67 s.", "Together these used 8.6 vCPU-hours."]}}